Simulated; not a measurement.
{"formula": "LiNb(PO4)2", "space_group": "C2/m", "property": "orbital make-up of the electronic states", "method": {"name": "r²SCAN, with Löwdin's projections of the states", "program": "our DFT code", "known_error": "In our tests on 61 crystals, our DFT code and VASP agreed within 0.05 eV on a centre and 1 point on a share nine times in ten, but another choice of orbitals often changes a share by 10 to 60% of itself, and typically moves a centre by 0.1 eV, or by 0.3 for an early metal's d and 0.7 for a metal's p."}, "notes": ["Our DFT code projects the states on free atoms' orbitals, made orthogonal by Löwdin's method, and our own script averages over energy, so counts and shares are approximate.", "A shell's centre is the mean energy of the middle 80% of its filled states, over all its element's atoms, and its marks are the means around their 10% and 90% points. Its count includes its share of the bonds, so a formally empty shell has one too.", "What a shell has below the lowest energy that is counted, as in the 2s bands of N, O and F, is left out, so its count can be short.", "Energies are from the valence-band top, and states are counted down to −12 eV. A shell may have gaps between its marks, so its centre is a mean and needn't be a level. Weight in a distant band can pull a mark far out, and the centre too.", "The shares of the highest filled and the lowest empty state are means over any states that are degenerate with them. Those within 0.3 eV can differ, since a flatter band nearby can outweigh that state.", "The rest of the states lies in shells that aren't named, such as most elements' outer s, or in no orbital, as between the atoms. Most metals' empty p shells aren't projected on, so their neighbours' counts and shares take in part of that weight.", "The remaining notes are on the crystal's structure and ground state.", "In a wide-gap oxide of Ti, V, Nb, Ta, Mo or W, the gap in r²SCAN is typically 0 to 15% below the measured edge of absorption, by our tests."], "structure": {"cell": {"a": 8.688, "b": 5.276, "c": 9.185, "beta": 107.2}, "sites": [["Li", "2a", 0, 0, 0], ["Nb", "2c", 0, 0, 0.5], ["P", "4i", 0.2879, 0, 0.3099], ["O", "4i", 0.1864, 0, 0.4242], ["O", "4i", 0.1862, 0, 0.1492], ["O", "8j", 0.1008, 0.2647, 0.6501]], "relaxed_in": "r²SCAN", "starting_structure": "a calculated one from the Alexandria database"}, "values": {"filled_shells": {"Nb 4d": {"electrons_per_atom": 2.5, "centre_eV": -4.62, "lower_mark_eV": -8.3, "upper_mark_eV": -1.8}, "P 3p": {"electrons_per_atom": 1.0, "centre_eV": -4.94, "lower_mark_eV": -7.0, "upper_mark_eV": -1.8}, "O 2p": {"electrons_per_atom": 5.0, "centre_eV": -2.76, "lower_mark_eV": -6.5, "upper_mark_eV": -0.4}}, "shares_within_0.3_eV_of_the_valence_band_top_percent": {"O 2p": 98, "the rest": 1}, "shares_within_0.3_eV_of_the_conduction_band_bottom_percent": {"Nb 4d": 71, "O 2p": 17, "P 3p": 5, "the rest": 7}, "shares_of_the_highest_filled_state_percent": {"O 2p": 99, "the rest": 1}, "shares_of_the_lowest_empty_state_percent": {"Nb 4d": 73, "O 2p": 13, "P 3p": 7, "the rest": 7}}, "ground_state": {"method": "r²SCAN", "program": "our DFT code", "energy_above_hull_meV_per_atom": 46, "magnetic_order": "none"}, "run_times": {"this_property": ["Our DFT code, r²SCAN single point with density of states (12 atoms, 108 k-points, 1,183-point k-mesh for the density of states): 24 s on 16 vCPUs (Intel Xeon)."]}}